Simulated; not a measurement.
{"formula": "BaSrBr2F2", "space_group": "P4mm", "property": "refractive index and optical absorption", "method": {"name": "r²SCAN by independent particles, moved to HSE06's gap, without excitons, local fields, phonons or spin–orbit coupling", "program": "dft", "known_error": "In our tests on 54 crystals with direct gaps over 1.2 eV, it missed the refractive index measured below the gap by 3% on average, while Abbe numbers were about a quarter too high, and absorption near the edge was often only half the measured."}, "notes": ["The onsets rest on HSE06's gap, which is too narrow in such halides, and leave out excitons, which lower a real edge and so take back part of that error. In our tests on five, that gap lay from 1.5 eV under the measured edge of absorption to 0.3 above it.", "The remaining notes are on the crystal's structure and ground state.", "The gap of a halide in r²SCAN is typically 25 to 35% too narrow, by our tests."], "caution": "Some of these results are doubtful; see the notes after them.", "values": {"refractive_index_at_long_wavelengths": 1.76, "electronic_permittivity": 3.09, "refractive_index_at_589_nm": 1.78, "refractive_index_at_589_nm_by_polarisation": {"across c": 1.79, "along c": 1.77}, "birefringence_at_long_wavelengths": 0.019, "birefringence_at_589_nm": 0.021, "abbe_number": 44, "onset_of_direct_absorption_at_1_per_μm_eV": 6.53, "onset_above_band_gap_eV": 0.43, "onset_of_direct_absorption_at_10_per_μm_eV": 7.08, "direct_absorption_at_589_nm_per_μm": 0, "efficiency_of_an_ideal_solar_cell_0.5_μm_thick_by_direct_absorption_percent": 0.0}, "structure": {"cell": {"a": 4.376, "c": 7.432}, "sites": [["Ba", "1a", 0, 0, 0], ["Sr", "1b", 0.5, 0.5, 0.3752], ["Br", "1a", 0, 0, 0.5352], ["Br", "1b", 0.5, 0.5, 0.8321], ["F", "2c", 0.5, 0, 0.2012]], "relaxed_in": "r²SCAN", "starting_structure": "a calculated one from the Open Quantum Materials Database"}, "ground_state": {"method": "r²SCAN", "program": "dft", "energy_above_hull_meV_per_atom": 14, "magnetic_order": "none"}, "notes_on_the_results": {"notes": ["Every transition is moved up by 0.68 eV, which makes the least direct gap 6.09 eV, as in HSE06. That is also its band gap.", "The transition across r²SCAN's least direct gap, at Γ, is weak: its Kane energy 2|p|²/m is 0.02 eV, as a mean over polarisations (0.04 across c and 0.00 along c). That is summed over the 2 transitions within about 0.03 eV of the lowest. The first transition at that point whose mean Kane energy is 1 eV or more lies 0.48 eV higher.", "Direct absorption that is under 1 per μm, but can still matter in a thick piece, begins at the least direct gap of 6.09 eV.", "Some polarisation reaches 1 per μm at 6.45 eV, and at 6.63 eV all of them do, a spread of 0.18 eV. By axis, it is first reached at 6.45 eV across c and 6.63 eV along c.", "Up to 13 eV, the mean ε₂, smoothed by 0.1 eV, has a peak of 7.5 at 8.2 eV.", "Spin–orbit coupling, which is left out, narrows the least direct gap by 0.19 eV, and may move the onsets by as much."]}, "run_times": {"this_property": ["HSE06 single point with band energies (6 atoms, 75 k-points, bands at 5 k-points): 8 s on 16 vCPUs (Intel Xeon).", "r²SCAN single point with independent-particle optics (6 atoms, 128 k-points, 61 bands, k·p interpolation between the k-points): 48 s on 4 vCPUs (Intel Xeon).", "r²SCAN single point with independent-particle optics (6 atoms, 128 k-points, 1 k-point for the optics, 26 empty bands): 12 s on 4 vCPUs (Intel Xeon).", "Together these used 6.1 vCPU-minutes."]}}